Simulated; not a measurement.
{"material": "amorphous SiO₂/largely crystalline HfO₂ with an oxide layer of 75% Lu and 25% P", "family": "dipole layers between amorphous silica and largely crystalline hafnia", "design": {"dopant": "Lu", "codopant": "P", "share": 25}, "added_cations_1e14_per_cm2": {"Lu": 5.44, "P": 1.81}, "method": "Learned potentials made this structure. NEP89 quenched the two films, and PET-MAD relaxed them, and then, with every mass set to 25 u, melted the middle of the stack at 5000 K, held it at 3200 K for 4.5 ps, cooled it to 1400 K in 9 ps and then to 100 K, and relaxed it. r²SCAN at 500 eV (PAW, Γ point, dipole correction) then relaxed it for up to 12 steps, towards 0.12 eV/Å. Atoms tagged 0 stayed where the potentials put them, and those tagged 2 moved as one body. The undoped stacks' and crystalline oxides' values were calculated beforehand in the DFT code, with the same PAW files. A threshold shift is the vacuum step of a blank, which is the same stack with a layer of HfO₂, less this stack's. In trials with P alone, no chain of bonds joined the silica to the hafnia in 3 of 16 cells. The shift of such a cell is that of two separate faces with the oxide between them, and not of a bonded gate stack.", "check_against_measurements": "This method missed its check: for six elements, differences between mean shifts were 0.32 V off, where 0.25 was allowed and predicting no change gives 0.44. That supports a large change's direction, and not its size. The other quantities are unchecked. No measured shift was compared for Lu. No measured shift was compared for P.", "limits": "There is no silicon channel, gate metal or fixed charge, and the layer was put at the interface by hand. The potentials have no explicit long-range electrostatics. PET-MAD's energies favour large dipoles more than r²SCAN's do, so it probably exaggerates differences between layers. The slab's free faces can set its gap. The melt's height is fixed by an assumed volume for each oxide, which the added thickness mostly repeats.", "note": "This is one small glass. Its step scatters from glass to glass by 0.6 to 1.2 V, depending on the layer, so only the mean of many is a prediction. A state's shares are as the DFT code divides it among the atoms, and another division would give other shares.", "zero_of_the_shifts": "The blank only adds HfO₂ to HfO₂, which should shift nothing, yet its vacuum step lies 0.26 ± 0.05 V from that of the stack with no layer, for an unknown cause. So the zero of these shifts is unsure by about that much, and those from the blank were mostly more negative than the measured ones.", "threshold_shift_of_all_cells_V": {"mean": -0.301, "standard_error": 0.088, "cells": 125, "mean_from_the_stack_with_no_layer": -0.046}, "r2SCAN": {"vacuum_step_hafnia_less_silica_eV": -1.148, "slab_gap_eV": 3.511, "highest_filled_state_shares": {"O": 0.93, "Si": 0.02, "Hf": 0.01, "P": 0.0, "Lu": 0.05}, "lowest_empty_state_shares": {"O": 0.43, "Si": 0.0, "Hf": 0.57, "P": 0.0, "Lu": 0.0}, "threshold_shift_V": 0.374, "largest_force_left_eV_per_angstrom": 0.103, "dopants": {"Lu": {"effective_coordination_number": 5.23, "oxygen_bond_angstrom": 2.218, "share_of_its_oxygens_on_Si": 0.29, "share_of_its_oxygens_on_Hf": 0.54}, "P": {"effective_coordination_number": 3.98, "oxygen_bond_angstrom": 1.544, "share_of_its_oxygens_on_Si": 0.0, "share_of_its_oxygens_on_Hf": 0.25}}, "Si_O_Si_bridges": 44, "oxygens_on_one_Si": 7, "O_O_bonds": 0}, "structure_from_the_learned_potentials": {"cell_angstrom": [10.5, 10.5, 30.0], "elements": "O O O O O O Si O O O O Si O Si O O O O O O Si Si O O O Si O O Si Si O O Si O O O Si Si O O O Si O Si O Si O O O O O Si Si Si O O Si Si O Si O Si O Si O O O Si O O O Si O O O Hf O O O Hf Hf Hf O O O Hf Hf O O O O O O O O O O O Hf O O Hf O Hf O Hf O O Hf Hf O O Hf O O Hf Hf Hf O O O O O Hf Hf Hf O O O O O O Hf O O O Hf Hf O O Hf Hf O O O O O P O P Lu Lu O Lu O O O Lu O O Lu O O O O Lu", "tags": "1000110101101101010001000110101111010011010010111001100011011011001000101211222212112122121222211111122121122121211221122221211112122112111222121111111111111111111111", "positions_angstrom": [[7.135, 4.881, 12.798], [0.661, 9.747, 8.445], [6.392, 0.08, 6.18], [7.056, 6.276, 8.07], [9.742, 1.376, 12.002], [6.711, 4.4, 10.068], [3.548, 4.322, 8.692], [2.527, 9.885, 13.796], [1.014, 5.761, 5.822], [1.6, 9.418, 11.001], [4.092, 9.387, 11.732], [2.032, 4.522, 6.121], [4.584, 6.758, 11.833], [7.462, 9.087, 9.977], [0.21, 8.219, 6.327], [8.679, 2.101, 9.717], [8.786, 9.761, 7.17], [3.599, 5.356, 9.907], [6.623, 9.384, 8.595], [3.448, 2.837, 9.339], [7.683, 5.137, 9.001], [5.25, 8.224, 12.015], [4.848, 4.446, 7.723], [6.923, 8.059, 6.245], [3.56, 4.6, 5.469], [9.798, 6.932, 9.602], [4.919, 4.026, 11.818], [0.083, 6.417, 8.234], [1.53, 10.34, 9.649], [8.781, 2.547, 8.195], [8.887, 8.298, 9.607], [1.9, 3.206, 14.036], [2.622, 9.921, 12.205], [9.388, 7.787, 13.011], [0.452, 0.403, 6.067], [0.881, 3.391, 11.624], [10.4, 6.648, 6.624], [6.131, 1.59, 6.748], [8.472, 3.79, 14.749], [5.899, 4.362, 15.254], [1.228, 3.154, 5.672], [1.461, 4.233, 12.905], [7.602, 1.926, 7.307], [0.953, 1.858, 6.633], [0.315, 6.884, 10.897], [5.069, 4.354, 6.116], [8.758, 5.784, 10.03], [6.434, 8.243, 10.868], [7.175, 2.411, 11.768], [2.431, 1.623, 7.243], [10.278, 2.245, 7.687], [0.75, 1.797, 11.494], [8.332, 1.439, 11.148], [3.51, 1.493, 8.435], [5.62, 2.829, 5.796], [5.017, 1.381, 7.901], [7.257, 4.813, 14.476], [6.543, 3.921, 11.639], [8.871, 6.285, 6.137], [3.976, 5.326, 11.492], [0.83, 1.259, 9.979], [7.275, 6.494, 6.478], [5.915, 8.39, 13.43], [10.264, 6.68, 12.392], [2.263, 4.556, 7.733], [8.531, 4.134, 8.063], [7.828, 10.427, 10.835], [10.399, 9.663, 7.0], [6.222, 5.468, 5.724], [3.064, 0.186, 9.244], [2.658, 5.178, 12.391], [7.186, 9.444, 7.059], [3.962, 6.635, 20.929], [4.015, 10.274, 24.518], [7.746, 6.356, 14.953], [9.496, 3.591, 20.518], [9.251, 2.627, 22.517], [7.511, 7.833, 24.473], [7.517, 10.276, 24.521], [5.762, 3.874, 24.101], [5.81, 2.636, 20.268], [7.514, 1.216, 22.996], [10.359, 5.131, 16.413], [7.417, 1.281, 20.863], [4.012, 2.581, 24.468], [0.497, 9.311, 17.939], [4.017, 6.461, 22.995], [9.264, 0.097, 22.707], [9.362, 5.415, 19.616], [4.011, 5.024, 24.526], [7.886, 9.197, 20.161], [2.257, 2.62, 22.516], [0.517, 5.02, 24.531], [9.259, 7.874, 22.515], [5.766, 0.098, 22.704], [7.437, 3.951, 20.578], [7.481, 6.739, 20.894], [3.945, 3.79, 20.504], [2.268, 2.607, 20.464], [8.852, 8.536, 16.102], [1.013, 4.002, 19.91], [5.766, 9.126, 24.093], [5.76, 2.624, 22.513], [4.108, 5.353, 19.215], [7.512, 5.025, 24.53], [9.139, 0.468, 20.062], [5.759, 4.086, 18.687], [0.507, 2.578, 24.471], [9.261, 3.875, 24.105], [5.925, 8.172, 20.376], [5.766, 5.345, 22.711], [3.993, 1.291, 20.846], [7.514, 6.464, 23.001], [2.53, 6.577, 18.869], [4.09, 9.143, 20.696], [2.268, 9.123, 24.094], [0.518, 6.458, 22.998], [9.33, 7.517, 20.196], [5.632, 9.379, 18.734], [2.273, 7.87, 22.509], [7.506, 2.582, 24.474], [4.021, 7.831, 24.466], [9.265, 5.348, 22.718], [2.379, 7.886, 20.37], [4.014, 1.212, 22.993], [8.984, 6.532, 16.604], [9.126, 2.369, 19.08], [9.284, 10.458, 18.116], [0.388, 1.511, 20.888], [0.522, 7.829, 24.465], [5.266, 1.583, 18.611], [2.266, 5.342, 22.708], [9.265, 9.127, 24.098], [0.626, 6.858, 20.923], [7.941, 4.846, 17.331], [0.515, 10.27, 24.524], [7.3, 5.415, 19.116], [4.059, 0.009, 19.198], [5.649, 6.668, 19.009], [2.262, 0.094, 22.705], [0.513, 1.21, 22.998], [2.263, 3.874, 24.101], [0.047, 9.259, 19.954], [5.767, 7.873, 22.509], [0.285, 5.409, 13.181], [3.284, 4.386, 17.664], [7.164, 1.785, 16.32], [6.599, 0.795, 15.242], [2.156, 1.121, 12.144], [1.825, 1.695, 17.206], [9.075, 3.198, 16.583], [7.512, 9.347, 17.654], [1.237, 0.362, 16.72], [5.099, 3.132, 16.759], [8.098, 7.311, 18.357], [0.8, 2.806, 17.17], [3.092, 1.939, 16.363], [3.088, 1.42, 14.256], [5.217, 1.414, 14.832], [6.368, 9.914, 15.94], [7.78, 8.679, 14.22], [7.56, 0.451, 14.111], [2.389, 9.317, 18.752], [2.37, 1.509, 18.678], [0.157, 7.39, 17.862], [1.225, 5.116, 17.974]]}, "structure_after_r2SCAN": {"cell_angstrom": [10.5, 10.5, 30.0], "elements": "O O O O O O Si O O O O Si O Si O O O O O O Si Si O O O Si O O Si Si O O Si O O O Si Si O O O Si O Si O Si O O O O O Si Si Si O O Si Si O Si O Si O Si O O O Si O O O Si O O O Hf O O O Hf Hf Hf O O O Hf Hf O O O O O O O O O O O Hf O O Hf O Hf O Hf O O Hf Hf O O Hf O O Hf Hf Hf O O O O O Hf Hf Hf O O O O O O Hf O O O Hf Hf O O Hf Hf O O O O O P O P Lu Lu O Lu O O O Lu O O Lu O O O O Lu", "tags": "1000110101101101010001000110101111010011010010111001100011011011001000101211222212112122121222211111122121122121211221122221211112122112111222121111111111111111111111", "positions_angstrom": [[7.111, 4.872, 12.753], [0.661, 9.747, 8.445], [6.392, 0.08, 6.18], [7.056, 6.276, 8.07], [9.759, 1.42, 11.998], [6.698, 4.395, 10.046], [3.548, 4.322, 8.692], [2.582, 9.893, 13.732], [1.014, 5.761, 5.822], [1.595, 9.414, 10.985], [4.112, 9.393, 11.656], [2.032, 4.522, 6.121], [4.616, 6.763, 11.797], [7.483, 9.095, 9.97], [0.21, 8.219, 6.327], [8.69, 2.116, 9.718], [8.786, 9.761, 7.17], [3.593, 5.374, 9.89], [6.623, 9.384, 8.595], [3.448, 2.837, 9.339], [7.683, 5.137, 9.001], [5.259, 8.234, 11.986], [4.848, 4.446, 7.723], [6.923, 8.059, 6.245], [3.56, 4.6, 5.469], [9.797, 6.927, 9.598], [4.893, 4.014, 11.785], [0.083, 6.417, 8.234], [1.528, 10.344, 9.64], [8.781, 2.547, 8.195], [8.894, 8.295, 9.588], [1.951, 3.214, 13.969], [2.652, 9.933, 12.143], [9.404, 7.775, 12.992], [0.452, 0.403, 6.067], [0.918, 3.416, 11.568], [10.4, 6.648, 6.624], [6.131, 1.59, 6.748], [8.41, 3.717, 14.677], [5.849, 4.328, 15.187], [1.228, 3.154, 5.672], [1.487, 4.251, 12.858], [7.602, 1.926, 7.307], [0.953, 1.858, 6.633], [0.322, 6.878, 10.884], [5.069, 4.354, 6.116], [8.754, 5.785, 10.03], [6.471, 8.252, 10.874], [7.146, 2.391, 11.741], [2.431, 1.623, 7.243], [10.278, 2.245, 7.687], [0.762, 1.822, 11.462], [8.342, 1.451, 11.146], [3.51, 1.493, 8.435], [5.62, 2.829, 5.796], [5.017, 1.381, 7.901], [7.217, 4.767, 14.426], [6.518, 3.903, 11.608], [8.871, 6.285, 6.137], [3.984, 5.342, 11.471], [0.824, 1.262, 9.958], [7.275, 6.494, 6.478], [5.887, 8.409, 13.416], [10.286, 6.673, 12.379], [2.263, 4.556, 7.733], [8.531, 4.134, 8.063], [7.872, 10.43, 10.818], [10.399, 9.663, 7.0], [6.222, 5.468, 5.724], [3.064, 0.186, 9.244], [2.66, 5.232, 12.367], [7.186, 9.444, 7.059], [3.937, 6.574, 20.857], [3.952, 10.214, 24.455], [7.729, 6.301, 14.908], [9.44, 3.512, 20.453], [9.188, 2.568, 22.454], [7.448, 7.774, 24.41], [7.454, 10.217, 24.458], [5.699, 3.815, 24.038], [5.755, 2.549, 20.201], [7.451, 1.157, 22.933], [10.316, 5.022, 16.326], [7.365, 1.217, 20.798], [3.95, 2.521, 24.405], [0.405, 9.21, 17.846], [3.954, 6.401, 22.932], [9.201, 0.037, 22.644], [9.32, 5.343, 19.573], [3.949, 4.964, 24.463], [7.804, 9.123, 20.097], [2.194, 2.561, 22.453], [0.454, 4.961, 24.468], [9.196, 7.815, 22.452], [5.703, 0.038, 22.641], [7.383, 3.874, 20.52], [7.399, 6.658, 20.838], [3.88, 3.705, 20.421], [2.211, 2.515, 20.395], [8.848, 8.477, 16.084], [0.974, 3.904, 19.81], [5.704, 9.066, 24.03], [5.697, 2.565, 22.45], [4.068, 5.269, 19.152], [7.449, 4.966, 24.467], [9.075, 0.382, 19.998], [5.727, 3.997, 18.628], [0.444, 2.519, 24.408], [9.198, 3.816, 24.042], [5.822, 8.069, 20.312], [5.703, 5.286, 22.648], [3.928, 1.208, 20.78], [7.451, 6.404, 22.938], [2.479, 6.478, 18.826], [4.006, 9.072, 20.64], [2.205, 9.063, 24.031], [0.455, 6.398, 22.935], [9.25, 7.435, 20.179], [5.546, 9.268, 18.671], [2.21, 7.81, 22.446], [7.444, 2.523, 24.411], [3.958, 7.772, 24.403], [9.202, 5.289, 22.656], [2.303, 7.803, 20.296], [3.951, 1.152, 22.93], [8.98, 6.449, 16.565], [9.072, 2.311, 19.004], [9.209, 10.387, 18.058], [0.327, 1.432, 20.822], [0.46, 7.769, 24.402], [5.192, 1.501, 18.555], [2.203, 5.283, 22.645], [9.202, 9.068, 24.036], [0.566, 6.792, 20.87], [7.919, 4.771, 17.27], [0.452, 10.21, 24.461], [7.263, 5.332, 19.05], [3.983, -0.091, 19.133], [5.607, 6.573, 18.933], [2.199, 0.035, 22.642], [0.45, 1.151, 22.935], [2.2, 3.815, 24.038], [-0.045, 9.159, 19.867], [5.704, 7.814, 22.446], [0.297, 5.403, 13.168], [3.28, 4.313, 17.558], [7.151, 1.749, 16.287], [6.612, 0.755, 15.211], [2.174, 1.128, 12.083], [1.784, 1.587, 17.126], [9.04, 3.111, 16.513], [7.456, 9.244, 17.629], [1.179, 0.263, 16.65], [5.061, 3.082, 16.714], [8.083, 7.225, 18.315], [0.78, 2.712, 17.072], [3.062, 1.818, 16.292], [3.15, 1.431, 14.167], [5.249, 1.39, 14.769], [6.346, 9.888, 15.909], [7.773, 8.607, 14.209], [7.584, 0.401, 14.094], [2.288, 9.233, 18.705], [2.315, 1.418, 18.598], [0.172, 7.277, 17.733], [1.208, 5.024, 17.884]]}, "run_times": ["melt and quench of 2 cells with the learned potential PET-MAD, 64 runs (166 atoms): 4,031 to 7,036 s each on 4 vCPUs (AMD EPYC).", "r²SCAN relaxation, 126 runs (166 atoms): 109 to 1,159 s each on 16 vCPUs (AMD EPYC, Intel Xeon).", "HSE06 single point, 4 runs (166 atoms): 487 to 1,197 s each on 16 vCPUs (AMD EPYC, Intel Xeon)."]}